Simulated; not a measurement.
{"formula": "Ti6Mn5Pt", "space_group": "Immm", "property": "surface energy and work function", "of": {"face": "(0 0 1)", "terminations": ["Ti2Mn2, with Ti2Mn2 at 2.06 Å beneath it as cut", "Ti2MnPt, with Ti2Mn2 at 2.15 Å beneath it as cut"]}, "method": {"name": "r²SCAN on a slab", "program": "dft", "known_error": "In our r²SCAN tests on four faces of Fe and Ni, work functions were 0.25 to 1.0 eV too low, and Fe's mean surface energy matched measurement; other magnets' are untested."}, "notes": ["The slab was started in the crystal's magnetic order, and no other was tried at the face.", "The surface stress is rough: in our test on one face of a metal, it went from 0.8 to 1.9 N/m with the mesh and the thickness.", "The moments are sizes, for each element's outermost atoms, however deep those lie. Each is within a sphere whose radius is about 0.4 of its atom's shortest bond, so a change in that bond at the face changes the value by that alone.", "The slab's two sides differ, so its energy and stress are their means, and any pair of numbers is in the order of the terminations.", "The slab is bare and stoichiometric. A learned potential (PET-OMat) chose its cut and starting positions, from which r²SCAN relaxed it, with its middle held. A reconstruction may have been missed, and no other thickness was tried.", "The values leave out spin–orbit coupling.", "The remaining notes are on the crystal's structure and ground state.", "r²SCAN can give a metal moments that are too large, or that the real one lacks, and can choose the wrong order."], "caution": "The crystal's structure or ground state is in some doubt; see the notes after the results.", "values": {"mean_surface_energy_J_per_m2": 1.9, "work_function_eV": [4.48, 4.36], "mean_tensile_surface_stress_averaged_over_directions_N_per_m": -0.5, "outer_atoms_move_out_from_slab_middle_A": [{"Mn": 0.04, "Ti": 0.32}, {"Ti": 0.23, "Pt": -0.04, "Mn": -0.01}], "moment_within_spheres_of_topmost_atoms_μB": [{"Mn": 3.3, "Ti": 1.14}, {"Mn": 3.36, "Ti": 0.92}], "their_moment_within_spheres_in_the_crystal_μB": [{"Mn": 1.51, "Ti": 0.6}, {"Mn": 1.37, "Ti": 0.59}]}, "structure": {"cell": {"a": 4.298, "b": 6.046, "c": 12.695}, "sites": [["Ti", "4g", 0, 0.2391, 0], ["Ti", "8l", 0, 0.2561, 0.3289], ["Mn", "2b", 0, 0.5, 0.5], ["Mn", "4i", 0, 0, 0.1663], ["Mn", "4j", 0.5, 0, 0.3326], ["Pt", "2c", 0.5, 0.5, 0]], "relaxed_in": "r²SCAN", "starting_structure": "a guess, made by putting other elements into another crystal's structure, and relaxing or resizing it with learned potentials", "slab": {"atoms": 24, "thickness_A": 12.7, "surface_cell": {"a": 4.3, "b": 6.05, "gamma": 90.0}}}, "ground_state": {"method": "r²SCAN", "program": "dft", "energy_above_hull_meV_per_atom": 11, "magnetic_order": "ferrimagnetic", "kind_of_order_is_decided_in_this_method": false}, "notes_on_the_results": {"notes": ["The cut breaks 23.1 Ti–Mn (2.56 to 2.65 Å), 15.4 Ti–Ti (3.06 Å), 7.7 Mn–Mn (3.01 Å), 7.7 Mn–Pt (3.02 Å) and 7.7 Ti–Pt (2.67 Å) bonds per nm², for the two new faces together.", "The remaining notes are on the crystal's structure and ground state.", "The magnetic order is undecided, since the lowest states are too close to rank with confidence."]}, "run_times": {"this_property": ["The learned potential PET-OMat, first guess at the structure, which DFT may not use (12 atoms): 9 s on 4 vCPUs (AMD EPYC).", "The learned potential PET-OMat, screening and relaxations of candidate slabs, 3 runs (at most 96 atoms): from 21 s (1 face) to 2.9 min (14 faces) on 16 vCPUs, summing to 3.9 min.", "r²SCAN relaxation in a fixed cell, 4 runs (spin-polarised, cell with vacuum): from 3.1 min (24 atoms, 54 k-points, 7 steps) to 11 min (48 atoms, 25 k-points, 8 steps) on 16 vCPUs (Intel Xeon), summing to 23 min.", "r²SCAN single point, 8 runs (spin-polarised): from 1.9 min (24 atoms, 104 k-points, cell with vacuum) to 8.0 min (48 atoms, 56 k-points, cell with vacuum) on 16 vCPUs, summing to 33 min.", "Together these used 16 vCPU-hours.", "These runs were for 4 cuts of its faces together."]}}